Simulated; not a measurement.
{"property": "binding of a point defect to a dislocation", "host": "Si", "host_structure": "diamond-cubic", "dislocation": "Frank partial of interstitial type", "burgers_vector": "1/3⟨111⟩, 3.14 Å long", "line": "⟨110⟩", "fault_plane": "{111}", "form": "5/7 ring, with every atom fourfold (rings as seen along the line)", "defect": "Ga in place of Si", "series": ["Substitutes for Si, and its vacancy, at the Frank partial of interstitial type in Si, by defect", "Ga in place of Si at the dislocations of Si, by dislocation", "Substitutional Ga at the Frank partial of interstitial type in diamond-cubic elements, by host"], "definition": "The defect's energy in the perfect crystal less that at its best place found at the core, each over the same cell without it, so that a positive value means attraction. The defect is defined by the atoms added and removed, and may take any shape. The main value has the Fermi level at the middle of each method's own gap, and on each side the charge that HSE06 makes stable there, among those found. The cores' own bands keep their filling.", "cell": "A periodic cell of 624 atoms, 15.4 Å long along the line, has two straight dislocations of opposite sign, joined by a ribbon of extrinsic stacking fault. Each lies 19 Å from the nearest other, and the cell was strained to cancel its mean stress, except along the line. One dislocation takes the defect.", "method": "Plane-wave PAW DFT in our DFT code, at 0 K, with no vibrations or spin–orbit coupling. Every run has a cutoff of 330 eV (the middle of its fade, and below the program's default for many elements) and Gaussian smearing of 0.01 eV. r²SCAN relaxed the structures, at its own lattice. The values in HSE06 and a dielectric-dependent r²SCAN hybrid (8.5% exact exchange, which is 1/ε∞ in r²SCAN) are single points on those. Each supercell's energy follows our DFT code's search for lower electronic states, magnetic ones included. The reference is a perfect supercell of 576 atoms with the same length along the line. Forces are under 0.02 eV/Å, at the k-point (¼, ¼, ¼). Charged cells have Kumagai and Oba's correction, with r²SCAN's static permittivity (a mean of 11.7), and the two cells are aligned by the potential at the atoms farthest from the cores. A charge counts only where our own test finds its carriers bound to the defect, and not spread through the cell or along a core. A carrier that only a hybrid's own relaxation would trap is missed.", "search": "At the core the learned potential PET-MAD made 66 relaxations, from unlike sites and from random leaps. At each charge of the main search another learned potential relaxed 46 starts. DFT relaxed 16 structures: the lowest of those and some sites picked for their strain or bonding, and at other charges its own lowest and some with a bond opened. The perfect crystal was searched likewise, with 3 in DFT.", "known_errors": "This kind of calculation missed its small check against measurements. In Si, r²SCAN binds neutral O 44% and neutral B 90% more strongly than measured, and neutral Au 53% more weakly, though measurements average over sites. A weaker check of sites, mostly against images of nitride alloys, passed with 9 of 10: in eight cases in GaN, AlN and diamond (four from one experiment) r²SCAN puts the solute on the observed side of the core, as its size alone would, and in GaN it picks the dislocation that gathers more Al, but not the one that gathers more Mg. Binding energies in other hosts, and the charge levels, are unchecked. In 15 repeats, a cell with 1.8 times the atoms changed r²SCAN's binding by 0.025 eV (3%) on average, and by up to 0.08 eV (20%) for a charged dopant in GaAs. In 5, a longer line changed it by 0.016 eV (1%) on average. In 29 random cases, two searches from different seeds, one twice as wide and neither with exchanges of atoms, gave main values within 0.05 eV in 25. For a vacancy and an interstitial in SiC they differed by 0.6 and 0.7 eV (19 and 66%). In 6 cases the energy at some charge differed by over 0.1 eV, so the other charges and the levels are less sure. On 67 bindings in 14 semiconductors, r²SCAN in VASP differed by 0.024 eV (2%) on average, and at most by 0.18 eV (43%), for Cu in InP. That leaves out five in which VASP ended in another spin state, and those in which it gave no value. In 58 tests of r²SCAN, PBEsol and RPBE on small cells, these settings gave forces within 0.5% of those at 600 eV with the default cores.", "charge": {"at_the_core": -1, "in_the_perfect_crystal": -1}, "binding_energy_eV": {"r²SCAN": 0.48, "HSE06": 0.53, "dielectric-dependent r²SCAN hybrid": 0.5}, "agreement": "All find attraction. They span 0.05 eV, or 10% of their mean size.", "by_charge": {"+3": {"r²SCAN at the core": "leaves holes in a band", "r²SCAN in the perfect crystal": "not calculated"}, "+1": {"r²SCAN at the core": "4 Si at 2.44–2.63 Å, 0.0 μB", "r²SCAN in the perfect crystal": "leaves holes in a band"}, "0": {"r²SCAN at the core": "4 Si at 2.46–2.54 Å, 1.0 μB", "r²SCAN in the perfect crystal": "leaves holes in a band"}, "−1": {"r²SCAN at the core": "4 Si at 2.41–2.55 Å, 0.0 μB", "r²SCAN in the perfect crystal": "4 Si at 2.38 Å, 0.0 μB", "binding_eV": {"r²SCAN": 0.48, "HSE06": 0.53}}}, "charge_levels": {"about": "Transitions between the charges that count, in eV above the perfect crystal's valence edge, so with no shallow, hydrogen-like ones. HSE06 has only the charges that r²SCAN makes stable in or near its gap, at the core or in the crystal. The core's are given only within the window in which the clean core stays neutral, as judged by the clean array's bands and by opening a bond to trap two carriers.", "r²SCAN": {"crystal's_gap": 0.77, "in_the_perfect_crystal": "none found", "window": [0.16, 0.42], "at_the_core": {"0/−1": 0.29}, "binding_eV_with_the_Fermi_level_at_the_window's_ends": [0.63, 0.48]}, "HSE06": {"crystal's_gap": 1.15, "in_the_perfect_crystal": "none found", "window": [0.19, 0.8], "at_the_core": {"+1/0": 0.43, "0/−1": 0.48}, "binding_eV_with_the_Fermi_level_at_the_window's_ends": [1.06, 0.53]}}, "by_place": {"about": "r²SCAN's binding at each unlike place that it relaxed, with the charge −1 there and in the perfect crystal.", "columns": ["x from the core's middle (Å)", "y", "the clean site's volume (% over the crystal's)", "nearest atoms", "binding (eV)"], "rows": [[-2.8, 2.4, 10.2, "4 Si at 2.41–2.55 Å", 0.48], [-2.9, -0.1, 4.7, "4 Si at 2.42–2.55 Å", 0.46], [-1.9, -1.2, 5.0, "4 Si at 2.39–2.48 Å", 0.37], [0.1, -0.4, -2.9, "4 Si at 2.36–2.44 Å", 0.09], [8.1, 10.1, 0.0, "4 Si at 2.37–2.39 Å", -0.01, "between the dislocations"], [2.9, 0.8, -11.9, "4 Si at 2.31–2.37 Å", -0.44]]}, "structures_in_r²SCAN": {"about": "Of the main states. Atoms are given in Å from the guest, with z along the line, and at the core y normal to {111}. The crystal's nearest neighbours are 2.36 Å apart. A Löwdin charge depends on its basis, and suits only a comparison of the two places.", "clean_core": {"period_ang": 3.85, "in_7.70_ang_of_line": {"rings_of_3_4_5_or_7_atoms": {"5": 4, "7": 6}, "atoms_without_their_four_usual_neighbours": {}}, "shortest_and_longest_bonds_ang": {"Si–Si": [2.26, 2.54]}, "least_and_greatest_bond_angle_deg": [86, 133]}, "at_the_core": {"ang_from_the_core's_middle": 3.7, "side": "away from the extra half-plane (stretched)", "clean_site's_Voronoi_volume_percent_over_the_crystal's": 10.2, "clean_site's_neighbours": {"Si": 4}, "electron's_potential_energy_at_the_clean_site_over_the_far_atoms'_eV": -0.41, "nearest_atoms": "4 Si at 2.41–2.55 Å", "ang_off_its_site": 0.02, "host_atoms_that_moved_over_0.3_bonds": 0, "Lowdin_charge_e": -0.22, "moment_added_to_the_cell_muB": 0.0, "charge_correction_eV": 0.06, "atoms": ["Ga 0.00 0.00 0.00", "Si -1.19 0.80 1.93", "Si -1.18 0.81 -1.95", "Si 2.08 1.39 -0.19", "Si -0.12 -2.52 0.32", "Si 3.30 0.86 1.70", "Si -0.02 0.03 -3.85", "Si -0.02 0.03 3.85", "Si -1.19 3.23 1.86", "Si -3.43 -0.05 -1.93", "Si -3.43 -0.05 1.95", "Si 0.90 -3.53 -1.53", "Si -1.19 3.23 -2.01", "Si 3.48 -1.44 1.35", "Si 3.31 0.87 -2.12", "Si -2.37 -3.29 0.17", "Si 2.95 -2.72 -0.63"]}, "in_the_perfect_crystal": {"nearest_atoms": "4 Si at 2.38 Å", "ang_off_its_site": 0.0, "host_atoms_that_moved_over_0.3_bonds": 0, "Lowdin_charge_e": -0.26, "moment_added_to_the_cell_muB": 0.0, "charge_correction_eV": 0.07, "atoms": ["Ga 0.00 0.00 0.00", "Si 1.12 -0.79 1.94", "Si 1.12 -0.79 -1.94", "Si -2.24 -0.79 0.00", "Si 0.00 2.38 0.00", "Si 0.01 -0.01 3.85", "Si 0.01 -0.01 -3.85", "Si 3.33 -0.01 1.94", "Si 1.12 -3.14 1.94", "Si 2.21 3.16 0.00", "Si -2.24 -3.14 0.00", "Si 1.12 -3.14 -1.94", "Si -3.35 -0.01 1.91", "Si -1.11 3.16 1.91", "Si 3.33 -0.01 -1.94", "Si -3.35 -0.01 -1.92", "Si -1.11 3.16 -1.92"]}}, "run_times": ["r²SCAN relaxation of the host alone in the dipole's cell, with a search for lower electronic states, in our DFT code (624 atoms): 403 s on 32 vCPUs (AMD EPYC).", "a search of a defect's sites and shapes, with the learned potential PET-MAD, 2 runs (576 to 624 atoms): 132 to 330 s each on 16 vCPUs (AMD EPYC, Intel Xeon).", "r²SCAN relaxation of the defect in the dipole's cell, with a search for lower electronic states, in our DFT code, 14 runs (624 atoms): 515 to 2,058 s each on 32 vCPUs (AMD EPYC, Intel Xeon).", "relaxations with a learned potential, and not DFT, 7 runs (576 to 624 atoms): 5 to 10 s each on one shared H100.", "r²SCAN relaxation of the defect in the dipole's cell, with a search for lower electronic states, in our DFT code, 2 runs (624 atoms): 33 to 44 s each on one H100.", "r²SCAN relaxation of the host after the guest has left, in the dipole's cell, with a search for lower electronic states, in our DFT code (624 atoms): 29 s on one H100.", "HSE06 single point of the defect in the dipole's cell, with a search for lower electronic states, in our DFT code, 2 runs (624 atoms): 48 to 55 s each on one H200.", "HSE06 single point of the host alone in the dipole's cell, with a search for lower electronic states, in our DFT code (624 atoms): 51 s on one H200.", "HSE06 single point of the defect in the dipole's cell, with a search for lower electronic states, in our DFT code (624 atoms): 52 s on one H100.", "r²SCAN relaxation of carriers that the clean core traps, in the dipole's cell, with a search for lower electronic states, in our DFT code, 2 runs (624 atoms): 420 to 443 s each on 32 vCPUs (AMD EPYC).", "dielectric-dependent r²SCAN hybrid single point of the defect in the dipole's cell, with a search for lower electronic states, in our DFT code (624 atoms): 74 s on one H200.", "dielectric-dependent r²SCAN hybrid single point of the host alone in the dipole's cell, with a search for lower electronic states, in our DFT code (624 atoms): 70 s on one H100.", "r²SCAN relaxation of the host alone in the perfect supercell, with a search for lower electronic states, in our DFT code (576 atoms): 321 s on 32 vCPUs (AMD EPYC).", "r²SCAN relaxation of the defect in the perfect supercell, with a search for lower electronic states, in our DFT code, 3 runs (576 atoms): 310 to 898 s each on 32 vCPUs (AMD EPYC).", "HSE06 single point of the defect in the perfect supercell, with a search for lower electronic states, in our DFT code (576 atoms): 51 s on one H200.", "HSE06 single point of the host alone in the perfect supercell, with a search for lower electronic states, in our DFT code (576 atoms): 47 s on one H100.", "dielectric-dependent r²SCAN hybrid single point of the defect in the perfect supercell, with a search for lower electronic states, in our DFT code (576 atoms): 58 s on one H200.", "dielectric-dependent r²SCAN hybrid single point of the host alone in the perfect supercell, with a search for lower electronic states, in our DFT code (576 atoms): 56 s on one H200."]}